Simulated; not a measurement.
{"series": "Light impurities in Cu, at vacancies", "what_changes": "the guest", "about": "These values are gathered from the members' own records, and the series may have further members that aren't given here. A pair of members is compared in the methods that have both. The methods disagree on it if two put it in opposite orders, each by more than any stated margin, and it's otherwise too close to tell if one is within that margin. Signs are counted likewise. A percentage is null where the mean size is within the margin. Agreement between methods doesn't show that they're right.", "quantities": [{"quantity": "the static solution energy from the guest's element, with the removed atom going to its own pure element, in eV", "methods_and_checks": [{"for": ["H"], "about": "Calculated in VASP, in an ideal crystal, at r²SCAN's structures, which began from learned potentials' searches. The other methods are single points. A check against measurements of hydrogen in metals met our marks for the heats of solution, solubilities and vacancies' binding or dissociation energies."}, {"for": ["He"], "about": "Calculated in VASP, in an ideal crystal, at r²SCAN's structures, which began from learned potentials' searches. The other methods are single points. A check against measurements of helium in metals had too few cases for a verdict."}, {"for": ["B", "C", "N", "O"], "about": "Calculated in VASP, in an ideal crystal, at r²SCAN's structures, which began from learned potentials' searches. The other methods are single points. A check against measurements of B, C, N or O in metals missed our marks for the heats of solution."}, {"for": ["F", "P", "S", "Cl", "Ar", "Br", "I"], "about": "Calculated in VASP, in an ideal crystal, at r²SCAN's structures, which began from learned potentials' searches. The other methods are single points. We found no sound measurement for this sort of guest and host, so these values are unchecked."}], "members": [{"member": "H", "note": "The guest's element is taken as H₂ gas.", "r²SCAN": 1.31, "r²SCAN+rVV10": 1.38, "PBEsol": 1.26, "RPBE": 1.31}, {"member": "He", "note": "The guest's element is taken as He gas.", "r²SCAN": 2.73, "r²SCAN+rVV10": 2.83, "PBEsol": 2.79, "RPBE": 2.53}, {"member": "B", "note": "The guest's element is taken as α-rhombohedral B.", "r²SCAN": 1.8, "r²SCAN+rVV10": 1.75, "PBEsol": 1.76, "RPBE": 1.99}, {"member": "C", "note": "The guest's element is taken as diamond, which is not its standard state.", "r²SCAN": 3.59, "r²SCAN+rVV10": 3.7, "PBEsol": 3.71, "RPBE": 3.46}, {"member": "N", "note": "The guest's element is taken as N₂ gas.", "r²SCAN": 2.76, "r²SCAN+rVV10": 2.76, "PBEsol": 2.74, "RPBE": 3.01}, {"member": "O", "note": "The guest's element is taken as O₂ gas.", "r²SCAN": 0.33, "r²SCAN+rVV10": 0.31, "PBEsol": 0.5, "RPBE": 0.62}, {"member": "F", "note": "The guest's element is taken as F₂ gas. Its own record lists a doubt.", "r²SCAN": -0.74, "r²SCAN+rVV10": -0.73, "PBEsol": -0.36, "RPBE": -0.49}, {"member": "P", "note": "The guest's element is taken as P₂ gas, which is not its standard state.", "r²SCAN": -0.9, "r²SCAN+rVV10": -1.09, "PBEsol": -1.17, "RPBE": -0.41}, {"member": "S", "note": "The guest's element is taken as S₂ gas, which is not its standard state.", "r²SCAN": 0.07, "r²SCAN+rVV10": -0.08, "PBEsol": -0.2, "RPBE": 0.36}, {"member": "Cl", "note": "The guest's element is taken as Cl₂ gas. Its own record lists a doubt.", "r²SCAN": 1.65, "r²SCAN+rVV10": 1.58, "PBEsol": 1.63, "RPBE": 1.78}, {"member": "Ar", "note": "The guest's element is taken as Ar gas. Its own record lists a doubt.", "r²SCAN": 6.02, "r²SCAN+rVV10": 6.03, "PBEsol": 5.88, "RPBE": 5.82}, {"member": "Br", "note": "The guest's element is taken as Br₂ gas, which is not its standard state. Its own record lists a doubt.", "r²SCAN": 2.2, "r²SCAN+rVV10": 2.12, "PBEsol": 1.97, "RPBE": 2.21}, {"member": "I", "note": "The guest's element is taken as I₂ gas, which is not its standard state. Its own record lists a doubt.", "r²SCAN": 2.95, "r²SCAN+rVV10": 2.82, "PBEsol": 2.49, "RPBE": 2.83}], "agreement": {"margin": 0.03, "all methods": {"on_each_member's_sign": {"agree": 12, "disagree": 1}, "on_each_pair's_order": {"agree": 74, "disagree": 4}}, "r²SCAN+rVV10 against r²SCAN": {"on_each_member's_sign": {"agree": 12, "disagree": 1}, "on_each_pair's_order": {"agree": 76, "disagree": 0, "too_close_to_tell": 2}, "mean_difference": -0.03, "mean_absolute_difference_as_percent_of_the_mean_size": 3.7, "mean_absolute_difference_in_changes_between_members_as_percent_of_their_mean_size": 5.1}, "PBEsol against r²SCAN": {"on_each_member's_sign": {"agree": 12, "disagree": 1}, "on_each_pair's_order": {"agree": 75, "disagree": 2, "too_close_to_tell": 1}, "mean_difference": -0.0592, "mean_absolute_difference_as_percent_of_the_mean_size": 8.2, "mean_absolute_difference_in_changes_between_members_as_percent_of_their_mean_size": 11.6}, "RPBE against r²SCAN": {"on_each_member's_sign": {"agree": 13, "disagree": 0}, "on_each_pair's_order": {"agree": 75, "disagree": 2, "too_close_to_tell": 1}, "mean_difference": 0.0962, "mean_absolute_difference_as_percent_of_the_mean_size": 9.4, "mean_absolute_difference_in_changes_between_members_as_percent_of_their_mean_size": 11.8}}}, {"quantity": "the static binding energy of an interstitial guest to the vacancy, positive where they attract, in eV", "methods_and_checks": [{"for": ["H"], "about": "Calculated in VASP, in an ideal crystal, at r²SCAN's structures, which began from learned potentials' searches. The other methods are single points. A check against measurements of hydrogen in metals met our marks for the heats of solution, solubilities and vacancies' binding or dissociation energies."}, {"for": ["He"], "about": "Calculated in VASP, in an ideal crystal, at r²SCAN's structures, which began from learned potentials' searches. The other methods are single points. A check against measurements of helium in metals had too few cases for a verdict."}, {"for": ["B", "C", "N", "O"], "about": "Calculated in VASP, in an ideal crystal, at r²SCAN's structures, which began from learned potentials' searches. The other methods are single points. A check against measurements of B, C, N or O in metals missed our marks for the heats of solution."}, {"for": ["F", "P", "S", "Cl", "Ar", "Br", "I"], "about": "Calculated in VASP, in an ideal crystal, at r²SCAN's structures, which began from learned potentials' searches. The other methods are single points. We found no sound measurement for this sort of guest and host, so these values are unchecked."}], "members": [{"member": "H", "r²SCAN": 0.29, "r²SCAN+rVV10": 0.3, "PBEsol": 0.27, "RPBE": 0.23}, {"member": "He", "r²SCAN": 2.59, "r²SCAN+rVV10": 2.69, "PBEsol": 2.63, "RPBE": 2.45}, {"member": "B", "r²SCAN": 1.05, "r²SCAN+rVV10": 1.26, "PBEsol": 1.2, "RPBE": 0.58}, {"member": "C", "r²SCAN": 0.16, "r²SCAN+rVV10": 0.21, "PBEsol": 0.17, "RPBE": 0.03}, {"member": "N", "r²SCAN": 0.36, "r²SCAN+rVV10": 0.4, "PBEsol": 0.39, "RPBE": 0.3}, {"member": "O", "r²SCAN": 0.9, "r²SCAN+rVV10": 0.99, "PBEsol": 0.99, "RPBE": 0.78}, {"member": "F", "note": "Its own record lists a doubt.", "r²SCAN": 2.08, "r²SCAN+rVV10": 2.23, "PBEsol": 2.25, "RPBE": 1.86}, {"member": "P", "r²SCAN": 3.48, "r²SCAN+rVV10": 3.75, "PBEsol": 3.67, "RPBE": 2.82}, {"member": "S", "r²SCAN": 3.16, "r²SCAN+rVV10": 3.43, "PBEsol": 3.35, "RPBE": 2.61}, {"member": "Cl", "note": "Its own record lists a doubt.", "r²SCAN": 3.56, "r²SCAN+rVV10": 3.79, "PBEsol": 3.7, "RPBE": 3.11}, {"member": "Ar", "note": "Its own record lists a doubt.", "r²SCAN": 4.31, "r²SCAN+rVV10": 4.6, "PBEsol": 4.53, "RPBE": 3.6}, {"member": "Br", "note": "Its own record lists a doubt.", "r²SCAN": 4.44, "r²SCAN+rVV10": 4.73, "PBEsol": 4.65, "RPBE": 3.82}, {"member": "I", "note": "Its own record lists a doubt.", "r²SCAN": 4.49, "r²SCAN+rVV10": 4.78, "PBEsol": 4.65, "RPBE": 3.78}], "agreement": {"margin": 0.03, "all methods": {"on_each_member's_sign": {"agree": 12, "disagree": 0, "too_close_to_tell": 1}, "on_each_pair's_order": {"agree": 75, "disagree": 2, "too_close_to_tell": 1}}, "r²SCAN+rVV10 against r²SCAN": {"on_each_member's_sign": {"agree": 13, "disagree": 0}, "on_each_pair's_order": {"agree": 78, "disagree": 0}, "mean_difference": 0.176, "mean_absolute_difference_as_percent_of_the_mean_size": 7.4, "mean_absolute_difference_in_changes_between_members_as_percent_of_their_mean_size": 6.3}, "PBEsol against r²SCAN": {"on_each_member's_sign": {"agree": 13, "disagree": 0}, "on_each_pair's_order": {"agree": 76, "disagree": 0, "too_close_to_tell": 2}, "mean_difference": 0.122, "mean_absolute_difference_as_percent_of_the_mean_size": 5.2, "mean_absolute_difference_in_changes_between_members_as_percent_of_their_mean_size": 4.9}, "RPBE against r²SCAN": {"on_each_member's_sign": {"agree": 12, "disagree": 0, "too_close_to_tell": 1}, "on_each_pair's_order": {"agree": 76, "disagree": 2}, "mean_difference": -0.377, "mean_absolute_difference_as_percent_of_the_mean_size": 15.9, "mean_absolute_difference_in_changes_between_members_as_percent_of_their_mean_size": 15.5}}}]}